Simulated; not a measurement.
{"formula": "ZrRh6Zn5", "space_group": "Cmmm", "property": "Bader charges", "method": {"name": "r²SCAN, with Bader's analysis of the density", "program": "our DFT code", "known_error": "In our tests on over 100 crystals, our DFT code's and VASP's mean charges of an element differed by 0.01 e in the median, and by about 0.3 e at most, in perchlorates, where our DFT code's match a calculation with all the electrons."}, "notes": ["Sites are numbered by element in the order of the structure's list, and are given only where an element's atoms differ by 0.05 e or more.", "A Bader charge is not an oxidation state: in a salt it's usually smaller, and in an alloy it also counts how the atoms share the space.", "Our own script averages the atoms' charges, and gives any maximum of the density on a bond between two like atoms of a non-metal or metalloid to those atoms.", "Electrons between the atoms, as in an electride, count as an atom's unless the density has a maximum there."], "values": {"mean_charges_e": {"Zr": 1.72, "Rh": -0.63, "Zn": 0.41}, "charges_of_unlike_sites_e": {"Rh1": -0.71, "Rh2": -0.59, "Zn1": 0.39, "Zn2": 0.38, "Zn3": 0.45}, "mean_basin_volumes_Å3": {"Zr": 11.6, "Rh": 16.9, "Zn": 10.9}}, "structure": {"cell": {"a": 4.299, "b": 12.815, "c": 6.077}, "sites": [["Zr", "2a", 0, 0, 0], ["Rh", "4l", 0, 0.5, 0.2603], ["Rh", "8n", 0, 0.17, 0.2548], ["Zn", "2d", 0, 0, 0.5], ["Zn", "4i", 0, 0.3331, 0], ["Zn", "4j", 0, 0.3345, 0.5]], "relaxed_in": "r²SCAN", "starting_structure": "a calculated one from the Alexandria database"}, "ground_state": {"method": "r²SCAN", "program": "our DFT code", "energy_above_hull_meV_per_atom": 0, "magnetic_order": "none"}, "run_times": {"this_property": ["Our DFT code, r²SCAN single point with Bader charges (12 atoms, 540 k-points): 47 s on 4 vCPUs (AMD EPYC)."]}}